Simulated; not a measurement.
{"formula": "Cs3Pu2Cl8", "space_group": "P-1", "property": "band gap", "method": {"name": "HSE06, without phonons or spin–orbit coupling", "program": "dft", "known_error": "We have no test on such magnets, and in our tests on four magnetic dioxides of actinides HSE06 missed the measured gap by 0.3 eV on average."}, "notes": ["The least direct gap is taken within one spin.", "Spin–orbit coupling, which is left out, splits a partly filled f shell, and may change this gap markedly.", "Coordinates of k are in the reciprocal axes of the conventional cell.", "The remaining notes are on the crystal's structure and ground state.", "A partly filled 5f shell has several states in r²SCAN, and a calculation can end in one that is up to 0.1 eV per atom above the lowest, with another gap and another ranking of the magnetic orders. In our tests, r²SCAN put plutonium's dihalides, Pu₂Cl₅ and Pu₂Br₅ 50 to 150 meV per atom below mixtures of the metal and the trihalide. That is doubtful, since a study of the phase diagram of Pu and PuCl₃ found no lower chloride (Los Alamos report LADC-5728).", "r²SCAN puts the filled 5f levels of plutonium too high and the empty ones too low, so the real gap may be much wider than r²SCAN's, as it was by 1.5 to 2 eV in our tests of three dioxides.", "r²SCAN+rVV10 can choose the wrong magnetic order, or give one to a crystal that really has none."], "caution": "The crystal's structure or ground state is in some doubt; see the notes after the results.", "values": {"band_gap_eV": 0.56, "gap_type": "indirect, but nearly direct", "valence_top_at": "zone-boundary point k = (0.5, −0.5, 0.5)", "conduction_bottom_at": "zone-boundary point k = (0.5, 0, 0)", "least_direct_gap_eV": 0.57, "least_direct_gap_at": "zone-boundary point k = (0.5, −0.5, 0)", "band_gap_with_spin_orbit_eV": null}, "structure": {"cell": {"a": 7.319, "b": 7.234, "c": 9.982, "alpha": 112.69, "beta": 90.79, "gamma": 108.92}, "sites": [["Cs", "1a", 0, 0, 0], ["Cs", "2i", 0.398, 0.7581, 0.1748], ["Pu", "2i", 0.2513, 0.4864, 0.6078], ["Cl", "2i", 0.0524, 0.7699, 0.6355], ["Cl", "2i", 0.0952, 0.3481, 0.8175], ["Cl", "2i", 0.4775, 0.2375, 0.4975], ["Cl", "2i", 0.5392, 0.7484, 0.8506]], "relaxed_in": "r²SCAN+rVV10", "starting_structure": "a calculated one from the Alexandria database"}, "ground_state": {"method": "r²SCAN+rVV10", "program": "dft", "energy_above_hull_meV_per_atom": 34, "band_gap_eV": 0.21, "band_gap_with_spin_orbit_eV": 0.2, "magnetic_order": "ferromagnetic", "kind_of_order_is_decided_in_this_method": false}, "notes_on_the_results": {"notes": ["Both edges belong to the majority spin.", "HSE06 with spin–orbit coupling isn't set up here for magnets. The change that the coupling makes in r²SCAN+rVV10 would leave a gap of 0.55 eV, but what it does to this partly filled shell there needn't hold in HSE06.", "The remaining notes are on the crystal's structure and ground state.", "The crystal's relaxation moved far from the starting structure.", "The ground state's moments on plutonium are the spins alone, without the orbital moments that spin–orbit coupling brings. The real moments on plutonium, and their order, may be quite different, or they may vanish.", "The magnetic order is undecided, since the lowest states are too close to rank with confidence."]}, "run_times": {"this_property": ["HSE06 single point with band energies, 3 runs (13 atoms, 18 k-points, spin-polarised): from 8.8 min (bands at 7 k-points) to 13 min (bands at 6 k-points) on 16 vCPUs, summing to 33 min.", "PBEsol+U single point, 2 runs (13 atoms, 8 k-points, spin-polarised): 19 s to 2.0 min each on 4 vCPUs (Intel Xeon).", "PBEsol+U search for the lowest filling of the orbitals (13 atoms, 8 k-points, spin-polarised, light settings): 88 s on 4 vCPUs (Intel Xeon).", "Together these used 9.0 vCPU-hours."]}}